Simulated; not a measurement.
{"formula": "MoTe2", "space_group": "P-6m2", "property": "Bader charges", "method": {"name": "r²SCAN+rVV10, with Bader's analysis of the density", "program": "our DFT code", "known_error": "In our tests on over 100 crystals, our DFT code's and VASP's mean charges of an element differed by 0.01 e in the median, and by about 0.3 e at most, in perchlorates, where our DFT code's match a calculation with all the electrons."}, "notes": ["A Bader charge is not an oxidation state: in a salt it's usually smaller, and in an alloy it also counts how the atoms share the space.", "Our own script averages the atoms' charges, and gives any maximum of the density on a bond between two like atoms of a non-metal or metalloid to those atoms.", "The values leave out spin–orbit coupling.", "The remaining notes are on the crystal's structure and ground state.", "Without spin–orbit coupling, a narrow gap in r²SCAN+rVV10 of a compound of Sb, Te, Hg or Tl can be too wide as well as too narrow."], "values": {"mean_charges_e": {"Mo": 0.68, "Te": -0.34}, "mean_basin_volumes_Å3": {"Mo": 16.1, "Te": 31.8}}, "structure": {"cell": {"a": 3.54, "c": 22.015}, "sites": [["Mo", "1a", 0, 0, 0], ["Mo", "2h", "1/3", "2/3", 0.3222], ["Te", "2g", 0, 0, 0.2406], ["Te", "2g", 0, 0, 0.4037], ["Te", "2h", "1/3", "2/3", 0.0815]], "relaxed_in": "r²SCAN+rVV10", "starting_structure": "a calculated one from the Alexandria database"}, "ground_state": {"method": "r²SCAN+rVV10", "program": "our DFT code", "energy_above_hull_meV_per_atom": 11, "magnetic_order": "none"}, "notes_on_the_results": {"notes": ["The remaining notes are on the crystal's structure and ground state.", "The crystal lies 11 meV per atom above another structure of this formula, a measured one (COD 9009147) in space group P6_3/mmc."]}, "run_times": {"this_property": ["Our DFT code, r²SCAN+rVV10 single point with Bader charges (9 atoms, 242 k-points): 30 s on 4 vCPUs (AMD EPYC)."]}}